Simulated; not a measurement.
{"formula": "Fe2NiPd6", "space_group": "Fmmm", "property": "magnetic moments under pressure", "method": {"name": "r²SCAN, from cells of slightly less and more volume with the shape and atoms relaxed, at 0 K", "program": "dft", "known_error": "In our tests of r²SCAN on three strongly magnetic metals, the net moment's fall with pressure was within 12% of the measured one in two of them, but three times too small in YFe₂, and in 29 crystals whose d ln m/d ln V was 1 or more, another meta-GGA found no magnetic order in half, and typically differed by a factor of two in the rest."}, "notes": ["The remaining notes are on the crystal's structure and ground state.", "r²SCAN can give a metal moments that are too large, or that the real one lacks, and can choose the wrong order."], "structure": {"cell": {"a": 3.915, "b": 10.901, "c": 11.785}, "sites": [["Fe", "8i", 0, 0, 0.3429], ["Ni", "4a", 0, 0, 0], ["Pd", "8h", 0, 0.3398, 0], ["Pd", "16m", 0, 0.1543, 0.1684]], "relaxed_in": "r²SCAN", "starting_structure": "a calculated one from the Alexandria database"}, "values": {"log_moment_slope_with_log_volume": 0.15, "hydrostatic_bulk_modulus_GPa": 181}, "ground_state": {"method": "r²SCAN", "program": "dft", "energy_above_hull_meV_per_atom": 0, "magnetic_order": "ferromagnetic"}, "notes_on_the_results": {"notes": ["With 2% less and more volume (steps of 0.02 in ln V), and the shape and atoms relaxed, in the same magnetic order, the pressure changes by +3.82 and −3.42 GPa, which is a bulk modulus of 181 GPa. Each 1% of volume changes a by 0.36%, b by 0.27% and c by 0.37%.", "The integral of the spin density's size, which is 1.16 μB per atom, changes by −0.31% when squeezed and by +0.30% when stretched, so d ln m/d ln V is 0.15. The net moment changes by −0.019 and +0.020 μB per formula unit."]}, "run_times": {"this_property": ["r²SCAN relaxation in a fixed cell, 6 runs (9 atoms, 648 k-points, spin-polarised): from 22 s (1 step) to 46 s (3 steps) on 16 vCPUs, summing to 3.2 min."]}}